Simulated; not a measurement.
{"formula": "KAgBeF5", "space_group": "C2/c", "property": "altermagnetism and spin splitting", "method": {"name": "r²SCAN", "program": "dft", "known_error": "Its classing of a given order agreed with a second analysis for all 137 antiferromagnets in our tests, and r²SCAN overstated the largest splitting by 40% in the one metal that we set against photoemission (Yang et al., arXiv:2405.12575)."}, "notes": ["These values belong to the calculated collinear order, which may well not be the real one, and another order would have others.", "The remaining notes are on the crystal's structure and ground state.", "r²SCAN can choose the wrong magnetic order, or give one to a crystal that really has none."], "caution": "Some of these results are doubtful; see the notes after them.", "structure": {"cell": {"a": 6.881, "b": 9.857, "c": 7.521, "beta": 115.95}, "sites": [["K", "4e", 0, 0.3363, 0.25], ["Ag", "4a", 0, 0, 0], ["Be", "4e", 0, 0.6771, 0.25], ["F", "4e", 0, 0.0766, 0.25], ["F", "8f", 0.0961, 0.2387, 0.6368], ["F", "8f", 0.1745, 0.424, 0.9049]], "relaxed_in": "r²SCAN", "starting_structure": "a calculated one from the Alexandria database"}, "values": {"is_altermagnet": true, "largest_spin_moment_within_a_sphere_μB": 0.5, "wave_type": "d", "mean_splitting_in_the_top_1_eV_of_filled_states_eV": 0.046, "mean_splitting_in_the_bottom_1_eV_of_empty_states_eV": 0.021, "largest_splitting_in_those_filled_states_eV": 0.179, "is_clearly_below_other_sorts_of_order": false, "best_other_order_less_best_altermagnet_meV_per_magnetic_atom": 0.0}, "ground_state": {"method": "r²SCAN", "program": "dft", "energy_above_hull_meV_per_atom": 27, "magnetic_order": "antiferromagnetic"}, "notes_on_the_results": {"notes": ["In the calculated order, spins are opposed in all of the Ag–Ag pairs at 3.76 Å. The real crystal's pattern can be another.", "It is an altermagnet, of d-wave type. No translation or inversion takes one spin's atoms to the other's, but a twofold rotation does. So the two spins' bands are split, with a sign that changes across two surfaces through Γ. Of the orders that were searched, the best that isn't an altermagnet lies within 0.5 meV per Ag of it, which is too close to rank. That compares the best order of each sort on the structure and k-points of the search's rougher runs, and so leaves out what each gains by relaxing. An order that alternates from cell to cell is no altermagnet. For each of the 5 distinct ways to double the cell, the one that is most like this order was also run, with no atom moved from this order's own relaxed structure. The lowest of those, which alternates across the (010) planes, lies within 0.5 meV per Ag of it, which is too close to rank. The energy that is given for the best other order counts the lowest of the doubled cells too.", "The splittings leave out spin–orbit coupling, and are between each band and the same band of the other spin at its k-point. A mean splitting is over a mesh of 1,009 k-points that is skewed to keep off the planes where symmetry allows no splitting. The largest splitting found in the top 1 eV of the filled states is 0.18 eV, between −0.40 and −0.22 eV from the valence top, at the zone-boundary point k = (0.5, 0.5, −0.5). Bands are paired in order of energy, which understates a splitting where they cross. Here k is in the reciprocal axes of the conventional cell.", "The remaining notes are on the crystal's structure and ground state.", "Without a U, the gap in r²SCAN of a compound with moments on an open d shell can be several times too narrow."]}, "run_times": {"this_property": ["r²SCAN single point with band energies (16 atoms, 180 k-points, bands at 504 k-points, spin-polarised): 67 s on 16 vCPUs (Intel Xeon).", "r²SCAN single point, 6 runs (spin-polarised): from 20 s (16 atoms, 144 k-points) to 50 s (32 atoms, 72 k-points) on 16 vCPUs, summing to 3.0 min.", "Together these used 66 vCPU-minutes."]}}